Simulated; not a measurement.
{"formula": "Ag3MnBr6Cl2", "space_group": "C2/m", "property": "magnetic ground state among collinear orders", "method": {"name": "r²SCAN+U+rVV10 (U = 1.7 eV on Mn)", "program": "dft", "known_error": "On oxides and halides with a U in our tests, it told rightly whether a magnet has a net moment or is an antiferromagnet in 158 of 184, missed measured ordered moments by 0.3 μB on average, and gave an order to 10 of 11 that really have none. Its competing phases and elements may have used any of our builds. Put on one zero, their energies agreed within 0.13 meV per atom in nine of ten, but about one magnetic run in fifty ended in another state."}, "notes": ["The moments are spins alone, and a site's is that within a sphere whose radius is about 0.4 of its atom's shortest bond.", "A label such as Ag1 counts that element's sites, in the structure's order."], "caution": "Some of these results are doubtful; see the notes after them.", "structure": {"cell": {"a": 12.984, "b": 7.862, "c": 6.023, "beta": 92.52}, "sites": [["Ag", "2a", 0, 0, 0], ["Ag", "4f", 0.25, 0.25, 0.5], ["Mn", "2d", 0, 0.5, 0.5], ["Br", "4i", 0.3362, 0, 0.7435], ["Br", "8j", 0.0912, 0.2589, 0.7534], ["Cl", "4i", 0.1541, 0, 0.2394]], "relaxed_in": "r²SCAN+U+rVV10 (U = 1.7 eV on Mn)", "starting_structure": "a calculated one from the Alexandria database"}, "values": {"magnetic_order": "antiferromagnetic", "kind_of_order_is_decided_in_this_method": true, "net_moment_μB_per_formula_unit": 0.0, "site_moments_μB": {"Ag1": [0.13, -0.13], "Ag2": [0.19, -0.19], "Mn": [4.48, -4.48], "Br1": [0.17, -0.17, 0.12, -0.12], "Br2": [0.08, -0.08], "Cl": [0.05, -0.05]}, "list_of_orders": [{"order": "the ground state's order (spins opposed in none of the Mn–Mn pairs at 6.02 Å and all at 7.59 Å)", "energy_meV_per_magnetic_atom": -8.8}, {"order": "parallel spins", "energy_meV_per_magnetic_atom": 0}, {"order": "spins opposed in all of the Mn–Mn pairs at 6.02 Å and none at 7.59 Å", "energy_meV_per_magnetic_atom": 2.5}]}, "ground_state": {"method": "r²SCAN+U+rVV10", "program": "dft", "energy_above_hull_meV_per_atom": 79}, "notes_on_the_results": {"notes": ["By their coarse meshes of k-points, the list's energies can be several meV off.", "The crystal's relaxation moved far from the starting structure.", "Spins are parallel out to 6.02 Å, and opposed in all of the Mn–Mn pairs at 7.59 Å and in none at 7.86 Å. The spins form alternating (100) layers, 6.5 Å apart. With its spins parallel, the net moment is 4.03 μB per formula unit, which counts the spin outside the spheres too.", "This is the lowest state found from 16 collinear starts. The list's distances and energies, per Mn, are from rougher runs with fewer k-points, on the structure relaxed from parallel spins. With the full k-points, and relaxed only where that promised a gain, this state lies 7.6 meV per Mn below parallel spins. Relaxing this order promised next to no gain, so its structure is the one to which the parallel start relaxed. The list leaves out further states, from −0.1 up.", "The electrons with a U may settle in several states, and this is the lowest that a search found in this cell.", "The crystal comes out as a metal with its U, which suits insulators: a U favours moments, and an order of charges or orbitals that would open a gap can be missed."]}}